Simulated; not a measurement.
{"formula": "C14H22N8O12", "space_group": "P-1", "property": "effective masses", "method": {"name": "r²SCAN+rVV10 without spin–orbit coupling or phonons, as the bare bands' conductivity masses, averaged over each edge's carriers at 300 K", "program": "The DFT code and BoltzTraP2 26.3.1"}, "notes": ["A carrier's mass is the harmonic mean over directions.", "The distance to the next band is the least at one k-point, among the states within 0.1 eV of the edge.", "A density-of-states mass gives the effective density of states at 300 K, and can lie under the conductivity mass where a band isn't parabolic.", "Values are capped at 50 mₑ. A heavier mass is only rough, and the interpolation's noise can make it far too light.", "Coordinates of k are in the reciprocal axes of the conventional cell.", "The remaining notes are on the crystal's structure and ground state.", "In a crystal of molecules, the gap in r²SCAN+rVV10 was typically 35 to 45% narrower than by G₀W₀ in our tests."], "values": {"electron_mass_mₑ": 8.4, "electron_masses_by_direction_mₑ": {"at 3° from a": 3.4, "at 7° from the normal to the ac plane": 20, "at 9° from the normal to the ab plane": "over 50"}, "electron_density_of_states_mass_mₑ": 6.6, "effective_density_of_conduction_states_at_300_K_per_cm3": 4.2e+20, "conduction_bottom_at": "zone-boundary point k = (−0.5, 0.5, 0.5)", "distance_to_the_next_conduction_band_eV": 0.14, "hole_mass_mₑ": 45, "hole_masses_by_direction_mₑ": {"at 4° from b": 20, "at 16° from the normal to the bc plane": "over 50", "at 5° from the normal to the ab plane": "over 50"}, "hole_density_of_states_mass_mₑ": 14, "effective_density_of_valence_states_at_300_K_per_cm3": 1.3e+21, "valence_top_at": "zone-boundary point k = (0, 0.5, 0)", "distance_to_the_next_valence_band_eV": 0.04}, "structure": {"cell": {"a": 6.233, "b": 8.185, "c": 10.638, "alpha": 88.08, "beta": 101.44, "gamma": 109.96}, "sites": [["C", "2i", 0.0111, 0.3501, 0.3233], ["C", "2i", 0.0537, 0.7237, 0.9123], ["C", "2i", 0.0872, 0.7755, 0.7895], ["C", "2i", 0.145, 0.8434, 0.0153], ["C", "2i", 0.2103, 0.9478, 0.7728], ["C", "2i", 0.2637, 0.0145, 0.9929], ["C", "2i", 0.3742, 0.4951, 0.4799], ["H", "2i", 0.0451, 0.4104, 0.0735], ["H", "2i", 0.0261, 0.4818, 0.2938], ["H", "2i", 0.0926, 0.6877, 0.6023], ["H", "2i", 0.1241, 0.8073, 0.112], ["H", "2i", 0.246, 0.9976, 0.6805], ["H", "2i", 0.2449, 0.2326, 0.4238], ["H", "2i", 0.2857, 0.466, 0.5612], ["H", "2i", 0.3465, 0.3636, 0.3097], ["H", "2i", 0.3389, 0.1169, 0.0672], ["H", "2i", 0.3853, 0.1899, 0.8565], ["H", "2i", 0.3607, 0.6157, 0.4383], ["O", "2i", 0.1149, 0.7832, 0.3954], ["O", "2i", 0.2551, 0.0417, 0.4875], ["O", "2i", 0.2843, 1.0079, 0.291], ["O", "2i", 0.2789, 0.4252, 0.9057], ["O", "2i", 0.4807, 0.6333, 0.8001], ["O", "2i", 0.4715, 0.6173, 0.1945], ["N", "2i", 0.2186, 0.9426, 0.3902], ["N", "2i", 0.2509, 0.3523, 0.3821], ["N", "2i", 0.2919, 0.0606, 0.8736], ["N", "2i", 0.427, 0.4804, 0.8385]], "relaxed_in": "r²SCAN+rVV10", "starting_structure": "a measured one from the Crystallography Open Database"}, "ground_state": {"method": "r²SCAN+rVV10", "program": "dft", "energy_above_hull_meV_per_atom": 453, "magnetic_order": "none"}, "notes_on_the_results": {"notes": ["Electrons, whose edge lies at the zone-boundary point k = (−0.5, 0.5, 0.5): 3.37 mₑ at 3° from a, 19.6 at 7° from the normal to the ac plane and 100 at 9° from the normal to the ab plane, with a harmonic mean of 8.40. Their density-of-states mass, with all bands and valleys, is 6.58 mₑ. At the edge's own wavevector, the next band lies 0.34 eV higher. Among the states within 0.1 eV of the edge, that vertical distance falls to about 0.14 eV.", "Holes, whose edge lies at the zone-boundary point k = (0, 0.5, 0): 19.8 mₑ at 4° from b, 80 at 16° from the normal to the bc plane and 290 at 5° from the normal to the ab plane, with a harmonic mean of 45.2. Their density-of-states mass, with all bands and valleys, is 14.2 mₑ. At the edge's own wavevector, the next band lies 0.09 eV lower. Among the states within 0.1 eV of the edge, that vertical distance falls to about 0.04 eV.", "The remaining notes are on the crystal's structure and ground state.", "Its volume ends 7% smaller than in the measured structure from which it began. The calculation leaves out thermal and zero-point expansion."], "on_the_method": {"known_error": "We have no test on crystals of molecules or on bands as narrow as its electrons' and holes', whose masses depend strongly on the functional, and whose real carriers often hop as small polarons."}}, "run_times": {"this_property": ["r²SCAN+rVV10 single point with band energies, 4 runs (56 atoms, 24 k-points): from 19 s (bands at 68 k-points) to 48 s (bands at 320 k-points) on 16 vCPUs (Intel Xeon), summing to 2.4 min.", "BoltzTraP2, band interpolation and Boltzmann transport (56 atoms, 4 bands, 235 irreducible k-points): 2 s on 4 vCPUs (Intel Xeon).", "Together these used 38 vCPU-minutes."]}}